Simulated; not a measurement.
{"title": "Selective deposition: H₂ [hydrogen] on what MoCl₅ [molybdenum pentachloride] leaves on amorphous Si₃N₄ with 4.3 NH₂ and 4.3 NH per nm²", "notation": "A star marks what is bound to the surface. Where an atom is called the face's, it may be the fragment's.", "series": [{"series": "Selective deposition: H₂ [hydrogen] on what MoCl₅ [molybdenum pentachloride] leaves on each surface", "what_changes": "the surface"}, {"series": "Selective deposition: H₂ [hydrogen] on what each precursor leaves on amorphous Si₃N₄ with 4.3 NH₂ and 4.3 NH per nm²", "what_changes": "the precursor"}, {"series": "Selective deposition: each co-reactant on what MoCl₅ [molybdenum pentachloride] leaves on amorphous Si₃N₄ with 4.3 NH₂ and 4.3 NH per nm²", "what_changes": "the co-reactant"}], "method": {"slab": "The slab was cut from a glass that learned NEP potentials quenched from the melt, and that r²SCAN+rVV10 relaxed to zero stress. Its lower part is held, and the cut bonds there are capped with H. The learned PET-MAD-S 1.6 annealed both the glass and the slab's top, and r²SCAN+rVV10 then chose among several forms. It carries the product of the fastest first reaction that was found, N–H* + MoCl₅ → N–MoCl₄* + HCl. For this record DFT relaxed all but the 39 held atoms of the slab's 109 (MoSi₃₁N₄₆H₂₇Cl₄), in a periodic cell of 10.73 by 10.87 Å at 87° (1.16 nm²) that is 27.5 Å high.", "dft": "Plane-wave PAW DFT, with a cutoff of 510 eV (around which the plane waves fade out), the Γ point alone, Gaussian smearing of 0.01 eV and a dipole correction. Each gas is one molecule in a box, at the same cutoff. Structures were converged on r²SCAN+rVV10's own forces, to 0.03 eV/Å unless a doubt says otherwise, by our optimiser, in which a learned potential only chooses the next point. Each energy is then a single point with a search for lower electronic states, magnetic ones included. The values in HSE06-D3(BJ), optB88-vdW and rev-vdW-DF2 are such single points on r²SCAN+rVV10's structures, and not those methods' own minima or saddles. ωB97M-V was run only where r²SCAN+rVV10 gives the slab a gap of over 1.2 eV in all the states concerned.", "search_for_poses": "The bound state is the lowest unreacted one that the searches for reactions met, so only places near the reacting sites were tried.", "search_for_reactions": "The sorts of reaction were chosen by rule, from the molecule's groups and the face's sites. Each was searched with the potential PET-MAD (PET-MAD-S 1.6, learned from r²SCAN without spin), with D3(BJ) added, from many docked starts at a few sites of each kind, by climbing from half-made bonds and by driving them. A second search with a learned potential proposed further paths. DFT followed the likeliest paths of the likeliest sorts, going by their tops and by how firmly their products are held. A product is its own path's, and a lower one may lie at another site. A saddle has a negative curvature in DFT, and was followed down on both sides. No barrier was searched for between the gas, the bound state and a path's own start. A lower path, or another reaction altogether, may exist.", "warnings": "The optimiser's points go through the program's interface for dynamics, which can warn of a trajectory's energy whenever the search jumps to an unrelated structure. A real change of electronic state at a given structure shows against its single point, and is then listed as a doubt.", "states": "All of these are r²SCAN+rVV10's, unless a key names another method. An atom's number is its place in the cell, and a bonded neighbour is any atom within about 1.3 times the sum of the covalent radii, which at a saddle can be a mere contact. Energies count from the surface before the step, with any arriving gas far away. An imaginary wavenumber is from DFT's curvature along a direction that the optimiser's model gave, so its size is a lower limit. Atoms' moments are Hirshfeld's. A slab's gap and edges are those of the whole thin slab at its k-points, surface states and underside included, so they aren't the material's own. Where a molecule has no bound empty level, its LUMO is a state of its box. The dipole is the whole cell's, and is positive where its positive end is on top. Lists of vibrations hold the other atoms still, and so can give a smaller imaginary one. Positions are those of the molecule and the atoms that hold it, with the vacuum along +z."}, "known_errors": ["This method's transition states missed our check against measurements: r²SCAN+rVV10 put 18 of 19, mostly of small molecules on silicon and metals, lower against the gas than experiments do, and was off by 0.38 eV on average (76% of their mean size, or 3.7 decades in a rate at 250 °C), and rev-vdW-DF2 by 0.30 eV (59%). A second check judged r²SCAN+rVV10's mean errors by pass marks that we fixed beforehand. Its measurements are mostly of small molecules, and its desorptions mostly of weakly bound ones, near 200 K. The 55 free-energy barriers to desorption from metals were 22% off, mostly too high, which passes, but is no better than guessing one value for all (rev-vdW-DF2 was 30% off, mostly too low, and misses). Without Au and Ag r²SCAN+rVV10's error is 32%, which would miss. The 31 on bare oxides and graphite were 18% off, which passes (rev-vdW-DF2 was 29% off, and misses). The 20 prefactors of desorption were 1.5 decades off, mostly too high, which only just passes, but is no better than guessing one value for all. The 16 free-energy barriers to a first reaction on metals were 26% off, mostly too low, which misses (rev-vdW-DF2 was 26% off, mostly too low, and misses). The 14 free-energy barriers to a layer's decomposition on metals were 51% off, mostly too high, which misses, and is no better than guessing one value for all (rev-vdW-DF2 was 50% off, and misses). The worst was four times too high, in a perfect layer that left its fragments no free site, and 3 more layers gave no value. The 10 chances that a precursor reacts at a collision were 4.2 decades off, too high in 8, which misses, and is no better than guessing one value for all (rev-vdW-DF2 was 4.0 decades off, too high in 8, and misses). About half of those references are our estimates from the dose that saturates a face, whereas the calculation is for its best site. The 12 chances that H₂ or CH₄ reacts at a collision with a metal were 1.6 decades off, too high in 12, which passes (rev-vdW-DF2 was 1.0 decades off, too high in 10, and passes). The 43 full layers' densities were 27% off, which misses. On metals the outcome was right for 42 of 43 molecules that react on heating, and 18 of 27 that leave whole, which misses. Another 5 of its slowest cases hadn't ended. No rate was checked for a precursor of Mo, Ru or Hf, on a native oxide, or for any precursor on a layer.", "In r²SCAN+rVV10, 39 bound states moved by 0.02 eV on average (1% of the binding), and by 0.2 eV at most. The tops of 34 fastest reactions moved by 0.11 eV (11% of the barrier): four were lower by 0.1 to 0.5 eV, and three were higher, the worst by 0.8 and 1.2 eV. Once a slower reaction's top fell by 0.5 eV, which made it the fastest. Both searches share their potentials and their rules for sites, so they can miss the same path.", "Outside the rates, energies are electronic ones, extrapolated to no smearing, with no zero-point, thermal or entropy terms and no spin–orbit coupling. They hold for this slab and coverage, and the slab's size wasn't varied for this case.", "The face is one ideal slab, without steps, defects or impurities other than any that its description names, and it carries one such molecule in each cell.", "These are calculated steps on ideal slabs, and no forecast of whether or where a film grows, even where the methods agree. A rule that we built on such steps called 22 of 50 published cases of selective deposition rightly (44%), where always saying “no selectivity” gets 25.", "The Si₃N₄ slab isn't in its lowest form. The values here count from the slab as it was prepared, unless they say otherwise."], "binding": {"value": {"quantity": "adsorption energy, which is negative where it binds. With its sign turned it's the barrier to desorption, if none lies in the way of adsorption", "eV": {"r²SCAN+rVV10": -0.08, "HSE06-D3(BJ)": -0.1, "optB88-vdW": -0.11, "rev-vdW-DF2": -0.08}, "agreement": "The slab's 4 methods with dispersion agree on the sign, and span 0.03 eV, about a value near zero."}, "held_by": "no bond or hydrogen bond, going by distances", "shortest_distances_Å": {"its H to the face's Si": 3.28}, "states": {"the surface alone": {"bonded_neighbours_Å": {"Si60": "N56 1.71, N67 1.71, N39 1.75, N70 1.78", "H88": "N67 1.02"}, "bader_charges_e": {"Si60": 3.21, "H88": 0.46}, "moments_muB": {"cell": 1.0, "Mo105": 0.84}, "gap_eV": {"r²SCAN+rVV10": 0.9, "HSE06-D3(BJ)": 1.82}, "band_edges_from_the_vacuum_eV": {"r²SCAN+rVV10": {"highest_filled": -5.8, "lowest_empty": -4.9}, "HSE06-D3(BJ)": {"highest_filled": -6.4, "lowest_empty": -4.58}}, "dipole_e_Å": -0.37}, "the free molecule": {"bonded_neighbours_Å": {"H110": "H111 0.74", "H111": "H110 0.74"}, "bader_charges_e": {"H110": 0.0, "H111": 0.0}, "homo_lumo_gap_eV": {"r²SCAN+rVV10": 10.91, "HSE06-D3(BJ)": 11.49}}, "the bound molecule": {"bonded_neighbours_Å": {"Si60": "N56 1.71, N67 1.71, N39 1.75, N70 1.78", "H88": "N67 1.02", "H110": "H111 0.74", "H111": "H110 0.74"}, "bader_charges_e": {"Si60": 3.21, "H88": 0.46, "H110": -0.01, "H111": 0.01, "sum over the atoms from the gas": 0.0}, "moments_muB": {"cell": 1.0, "Mo105": 0.84}, "gap_eV": {"r²SCAN+rVV10": 0.89, "HSE06-D3(BJ)": 1.8}, "dipole_e_Å": -0.37}}, "vibrations": {"method": "r²SCAN+rVV10, harmonic, with imaginary wavenumbers written as negative", "moving_atoms": "H2", "zero_point_energy_less_the_reactants_eV": 0.03, "wavenumbers_per_cm": [4391, 196, 161, 120, 106, -193]}, "positions_Å": "N39 3.43 10.56 10.80; N56 5.33 12.12 12.24; Si60 4.38 10.70 12.27; N67 5.25 9.28 12.59; N70 2.94 10.84 13.31; H88 5.79 9.14 13.45; H110 5.94 10.57 15.62; H111 5.50 11.08 15.32"}, "reactions": [{"sort": "transfer of its hydrogen to the fragment's Cl", "equation": "MoCl₄* + H₂ → MoHCl₃* + HCl", "reacting_bonds": {"where_the_path's_search_began": "at the grafted Mo, with the proton brought to an NH bonded to two Si", "bonds_to_form": ["Mo105–H110"], "bonds_to_break": ["H110–H111", "Mo105–Cl107"], "pairs_that_the_search_drew_together": ["H111–Cl107", "H111–N72"]}, "outcome": "Three saddles were found on the path. The product has a lower form, which a learned potential found and DFT relaxed, and the way to it wasn't calculated.", "values": [{"quantity": "barrier, from the bound molecule to the highest saddle", "eV": {"r²SCAN+rVV10": 0.92, "HSE06-D3(BJ)": 0.92, "optB88-vdW": 0.97, "rev-vdW-DF2": 0.91}, "agreement": "The slab's 4 methods with dispersion span 0.06 eV, or 7% of r²SCAN+rVV10's value."}, {"quantity": "energy of the highest saddle, from the reactants apart", "eV": {"r²SCAN+rVV10": 0.84, "HSE06-D3(BJ)": 0.83, "optB88-vdW": 0.86, "rev-vdW-DF2": 0.83}, "agreement": "The slab's 4 methods with dispersion agree on the sign, and span 0.03 eV, or 4% of r²SCAN+rVV10's value."}, {"quantity": "reaction energy with all the products on the surface, from the reactants apart", "eV": {"r²SCAN+rVV10": 0.5, "HSE06-D3(BJ)": 0.38, "optB88-vdW": 0.65, "rev-vdW-DF2": 0.61}, "agreement": "The slab's 4 methods with dispersion agree on the sign, and span 0.27 eV, or 54% of r²SCAN+rVV10's value."}, {"quantity": "reaction energy with the by-product in the gas, from the reactants apart", "eV": {"r²SCAN+rVV10": 0.94, "HSE06-D3(BJ)": 0.8, "optB88-vdW": 1.07, "rev-vdW-DF2": 0.95}, "agreement": "The slab's 4 methods with dispersion agree on the sign, and span 0.27 eV, or 29% of r²SCAN+rVV10's value."}, {"quantity": "the same, with the product in its settled form", "eV": {"r²SCAN+rVV10": 0.68, "HSE06-D3(BJ)": 0.48, "optB88-vdW": 0.82, "rev-vdW-DF2": 0.7}, "agreement": "The slab's 4 methods with dispersion agree on the sign, and span 0.34 eV, or 50% of r²SCAN+rVV10's value."}, {"quantity": "desorption energy of the by-product, which includes the surface's relaxation afterwards, with no barrier searched for", "eV": {"r²SCAN+rVV10": 0.44, "HSE06-D3(BJ)": 0.42, "optB88-vdW": 0.42, "rev-vdW-DF2": 0.34}, "agreement": "The slab's 4 methods with dispersion agree on the sign, and span 0.10 eV, or 23% of r²SCAN+rVV10's value."}], "notes": ["HSE06-D3(BJ)'s values are less sure, since the program warned of the settled product (dispersion reference change)."], "states": [{"state": "the path's start", "is": "a minimum", "energy_eV": 0.05, "lengths_Å": {"Mo105–H110": 3.85, "H110–H111": 0.75, "Mo105–Cl107": 2.38, "H111–Cl107": 5.51, "H111–N72": 2.71}}, {"state": "saddle 1", "is": "a saddle", "energy_eV": 0.5, "lengths_Å": {"Mo105–H110": 2.02, "H110–H111": 0.82, "Mo105–Cl107": 2.4, "H111–Cl107": 3.45, "H111–N72": 1.72}, "angles_deg": {"H111–H110–Mo105": 125, "Cl107–Mo105–H110": 98}, "imaginary_wavenumber_per_cm": 160, "bonded_neighbours_Å": {"N72": "H90 1.02, Si69 1.79, Si59 1.80", "Mo105": "N97 1.88, H110 2.02, Cl109 2.28, Cl108 2.29, Cl106 2.37, Cl107 2.40", "Cl107": "Mo105 2.40", "H110": "H111 0.82, Mo105 2.02", "H111": "H110 0.82"}, "bader_charges_e": {"N72": -1.88, "Mo105": 2.11, "Cl107": -0.61, "H110": -0.24, "H111": 0.24}, "moments_muB": {"cell": 1.0, "Mo105": 0.85}, "gap_eV": {"r²SCAN+rVV10": 1.04, "HSE06-D3(BJ)": 1.92}, "dipole_e_Å": -0.59}, {"state": "intermediate 1", "is": "a minimum", "energy_eV": -0.12, "lengths_Å": {"Mo105–H110": 1.72, "H110–H111": 1.63, "Mo105–Cl107": 2.4, "H111–Cl107": 3.7, "H111–N72": 1.04}, "bonded_neighbours_Å": {"N72": "H90 1.02, H111 1.04, Si59 1.87, Si69 1.87", "Mo105": "H110 1.72, N97 1.95, Cl108 2.28, Cl106 2.37, Cl107 2.40, Cl109 2.42", "Cl107": "Mo105 2.40", "H110": "Mo105 1.72", "H111": "N72 1.04"}, "bader_charges_e": {"N72": -1.7, "Mo105": 2.08, "Cl107": -0.63, "H110": -0.35, "H111": 0.45}, "moments_muB": {"cell": 1.0, "Mo105": 0.87}, "gap_eV": {"r²SCAN+rVV10": 0.96, "HSE06-D3(BJ)": 2.15}, "dipole_e_Å": -0.95}, {"state": "saddle 2", "is": "a saddle", "energy_eV": 0.84, "lengths_Å": {"Mo105–H110": 1.72, "H110–H111": 1.75, "Mo105–Cl107": 3.37, "H111–Cl107": 2.59, "H111–N72": 1.03}, "angles_deg": {"H111–H110–Mo105": 122, "Cl107–Mo105–H110": 74}, "imaginary_wavenumber_per_cm": 46, "bonded_neighbours_Å": {"N72": "H90 1.03, H111 1.03, Si59 1.83, Si69 1.89", "Mo105": "H110 1.72, N97 1.91, Cl108 2.25, Cl106 2.27, Cl109 2.37", "Cl107": "Si69 2.40", "H110": "Mo105 1.72", "H111": "N72 1.03"}, "bader_charges_e": {"N72": -1.69, "Mo105": 2.03, "Cl107": -0.76, "H110": -0.35, "H111": 0.44}, "moments_muB": {"cell": 1.0, "Mo105": 0.88, "Cl106": 0.11}, "gap_eV": {"r²SCAN+rVV10": 0.97, "HSE06-D3(BJ)": 1.88}, "dipole_e_Å": -0.47, "other_bonds_since_the_reactants": "Si69–Cl107 formed"}, {"state": "intermediate 2", "is": "a minimum", "energy_eV": 0.18, "lengths_Å": {"Mo105–H110": 1.65, "H110–H111": 2.54, "Mo105–Cl107": 4.77, "H111–Cl107": 2.62, "H111–N72": 1.02}, "other_bonds_since_the_reactants": "Si69–Cl107 and N102–Mo105 formed"}, {"state": "saddle 3", "is": "a saddle", "energy_eV": 0.56, "lengths_Å": {"Mo105–H110": 1.65, "H110–H111": 2.69, "Mo105–Cl107": 3.73, "H111–Cl107": 3.07, "H111–N72": 1.02}, "angles_deg": {"H111–H110–Mo105": 136, "Cl107–Mo105–H110": 49}, "imaginary_wavenumber_per_cm": 25, "bonded_neighbours_Å": {"N72": "H90 1.02, H111 1.02, Si69 1.88, Si59 1.89", "Mo105": "H110 1.65, N97 1.95, N102 2.44, Cl106 2.31, Cl108 2.32, Cl109 2.37", "Cl107": "none", "H110": "Mo105 1.65", "H111": "N72 1.02"}, "bader_charges_e": {"N72": -1.65, "Mo105": 1.94, "Cl107": -0.78, "H110": -0.16, "H111": 0.45}, "moments_muB": {"cell": 1.0, "Mo105": 0.88}, "gap_eV": {"r²SCAN+rVV10": 1.43, "HSE06-D3(BJ)": 2.59}, "dipole_e_Å": -0.99, "other_bonds_since_the_reactants": "N102–Mo105 formed"}, {"state": "the path's end", "is": "a minimum", "energy_eV": 0.5, "lengths_Å": {"Mo105–H110": 1.65, "H110–H111": 2.72, "Mo105–Cl107": 3.65, "H111–Cl107": 4.02, "H111–N72": 1.02}, "bonded_neighbours_Å": {"N72": "H90 1.02, H111 1.02, Si59 1.88, Si69 1.90", "Mo105": "H110 1.65, N97 1.95, N102 2.46, Cl106 2.30, Cl108 2.33, Cl109 2.37", "Cl107": "none", "H110": "Mo105 1.65", "H111": "N72 1.02"}, "bader_charges_e": {"N72": -1.64, "Mo105": 1.95, "Cl107": -0.78, "H110": -0.17, "H111": 0.43}, "moments_muB": {"cell": 1.0, "Mo105": 0.88}, "gap_eV": {"r²SCAN+rVV10": 1.45, "HSE06-D3(BJ)": 2.61}, "dipole_e_Å": -0.96, "other_bonds_since_the_reactants": "N102–Mo105 formed"}, {"state": "the surface after the step", "is": "a minimum", "lengths_Å": {"Mo105–H110": 1.65}, "bonded_neighbours_Å": {"N72": "H90 1.01, Si69 1.74, Si59 1.75", "Mo105": "H110 1.65, N97 1.93, N102 2.36, Cl106 2.31, Cl108 2.36, Cl109 2.37", "H110": "Mo105 1.65"}, "bader_charges_e": {"N72": -1.98, "Mo105": 1.95, "H110": -0.17}, "moments_muB": {"cell": 1.0, "Mo105": 0.89}, "gap_eV": {"r²SCAN+rVV10": 1.53, "HSE06-D3(BJ)": 2.74}, "band_edges_from_the_vacuum_eV": {"r²SCAN+rVV10": {"highest_filled": -5.95, "lowest_empty": -4.42}, "HSE06-D3(BJ)": {"highest_filled": -6.79, "lowest_empty": -4.05}}, "dipole_e_Å": -0.6, "other_bonds_since_the_reactants": "N102–Mo105 formed"}, {"state": "the leaving gas", "is": "a molecule of HCl", "lengths_Å": {"H111–Cl107": 1.28}, "bonded_neighbours_Å": {"Cl107": "H111 1.28", "H111": "Cl107 1.28"}, "bader_charges_e": {"Cl107": -0.29, "H111": 0.29}, "homo_lumo_gap_eV": {"r²SCAN+rVV10": 7.77, "HSE06-D3(BJ)": 8.29}}, {"state": "the settled product", "bonded_neighbours_Å": {"N72": "H90 1.01, Si69 1.73, Si59 1.75", "Mo105": "H110 1.64, N97 1.91, N102 2.29, Cl106 2.32, Cl109 2.32, Cl108 2.50", "H110": "Mo105 1.64"}, "bader_charges_e": {"N72": -1.99, "Mo105": 1.9, "H110": -0.08}, "moments_muB": {"cell": 1.0, "Mo105": 0.87}, "gap_eV": {"r²SCAN+rVV10": 1.93, "HSE06-D3(BJ)": 3.09}, "dipole_e_Å": -0.49}], "vibrations_at_its_top": {"method": "r²SCAN+rVV10, harmonic, with imaginary wavenumbers written as negative", "moving_atoms": "H3Cl3MoNSi", "zero_point_energy_less_the_reactants_eV": 0.24, "wavenumbers_per_cm": [3387, 3263, 1780, 1593, 1021, 931, 893, 806, 668, 602, 598, 532, 414, 407, 387, 314, 273, 240, 210, 204, 143, 131, 116, 82, 71, 62, -11]}, "positions_Å": {"saddle 2": "Si59 -0.14 8.61 12.34; Si69 2.27 9.25 13.07; N72 0.68 8.77 13.98; H90 0.40 9.62 14.47; N97 1.36 5.22 13.90; Mo105 1.72 5.35 15.77; Cl106 0.17 4.01 16.74; Cl107 3.32 8.20 14.96; Cl108 2.14 6.62 17.58; Cl109 3.53 3.83 15.66; H110 0.48 6.53 15.56; H111 0.75 8.01 14.67", "the surface after the step": "Si59 -0.09 8.57 12.44; Si69 2.14 9.36 12.86; N72 0.86 8.81 13.89; H90 0.95 8.19 14.68; N97 1.38 4.83 13.98; N102 0.91 1.96 14.85; Mo105 1.55 4.05 15.74; Cl106 -0.39 3.68 16.92; Cl108 2.66 5.34 17.36; Cl109 3.61 2.90 15.74; H110 0.94 5.57 15.93"}}], "rates": {"about": "Rates are by transition-state theory, from each named method's energies on r²SCAN+rVV10's structures, with a value for each temperature. The spread is the range of the methods' logarithms. rev-vdW-DF2 and optB88-vdW are close kin, so their agreement shows little. Gases are ideal, with their translation, rigid rotation, symmetry number and spin. Calculated vibrations are r²SCAN+rVV10's harmonic ones, of the whole molecule and of the surface's light atoms that it engages. A small imaginary one counts as real, and any under 50 cm⁻¹ is raised to that. Every site is taken to cover 0.2 nm², to match the calculated one, to ignore its neighbours and to trap each molecule that strikes it while it's empty. Desorption follows from that by detailed balance. “At once” marks a constant over kT/h, about 10¹³ s⁻¹, where this theory fails and no spread is given. A reaction's rate is how fast an unreacted site is converted for good, if that were its only reaction. A product can fall back until its by-product leaves, or until a further step uses it up, which is assumed to take a second. Only the time that a site spends unreacted is counted, so a rate can exceed that step's. The rate includes the wait for a molecule, so it can't exceed the collisions, and methods that all reach that limit may still differ on the barrier. Tunnelling, other conformers and a weakly bound molecule's free gliding are left out, so the spread isn't the whole error. These are single steps on an ideal face, and not rates of growth.", "celsius": [150, 250, 350, 450], "log10_collisions_with_a_site_per_second": [5.3, 5.2, 5.2, 5.1], "the_whole_molecule": {"vibrations": "calculated", "entropy_of_adsorption_J_per_mol_K_at_250_C_and_1_bar": -68, "desorption": {"log10_prefactor_per_second_at_250_C": 12.6, "arrhenius_activation_energy_eV_at_250_C": {"optB88-vdW": 0.02, "HSE06-D3(BJ)": 0.01}, "log10_rate_constant_per_second": {"r²SCAN+rVV10": [12.7, 12.7, 12.6, 12.6], "rev-vdW-DF2": [12.7, 12.7, 12.6, 12.6], "optB88-vdW": [12.3, 12.4, 12.4, 12.4], "HSE06-D3(BJ)": [12.5, 12.5, 12.5, 12.5], "spread": [0.4, 0.3, 0.2, 0.2]}}, "log10_share_of_sites_taken_if_it_did_not_react": {"r²SCAN+rVV10": [-7.4, -7.5, -7.5, -7.5], "rev-vdW-DF2": [-7.4, -7.5, -7.5, -7.5], "optB88-vdW": [-7.1, -7.2, -7.2, -7.2], "HSE06-D3(BJ)": [-7.2, -7.3, -7.3, -7.3], "spread": [0.3, 0.3, 0.3, 0.3]}}, "reactions": [{"equation": "MoCl₄* + H₂ → MoHCl₃* + HCl", "vibrations": "calculated", "over_its_transition_state_from_the_bound_molecule": {"log10_prefactor_per_second_at_250_C": 9.6, "arrhenius_activation_energy_eV_at_250_C": {"r²SCAN+rVV10": 1.0, "rev-vdW-DF2": 0.99, "optB88-vdW": 1.05, "HSE06-D3(BJ)": 1.0}, "log10_rate_constant_per_second": {"r²SCAN+rVV10": [-2.3, 0.0, 2.6], "rev-vdW-DF2": [-2.2, 0.1, 1.6, 2.7], "optB88-vdW": [-2.9, -0.5, 1.1, 2.3], "HSE06-D3(BJ)": [-2.4, 0.0, 2.6]}}, "log10_reverse_rate_constant_per_second": {"r²SCAN+rVV10": [8.8, 9.5, 10.3], "rev-vdW-DF2": [10.2, 10.6, 10.9, 11.1], "optB88-vdW": [10.4, 10.8, 11.0, 11.2], "HSE06-D3(BJ)": [7.6, 8.5, 9.1, 9.6]}, "desorption_of_its_by_product": {"log10_prefactor_per_second_at_250_C": 15.5, "arrhenius_activation_energy_eV_at_250_C": {"r²SCAN+rVV10": 0.27}, "log10_rate_constant_per_second": {"r²SCAN+rVV10": [12.3, 12.9, "at once", "at once"], "rev-vdW-DF2": ["at once", "at once", "at once", "at once"], "optB88-vdW": [12.5, "at once", "at once", "at once"], "HSE06-D3(BJ)": [12.5, "at once", "at once", "at once"]}}, "log10_chance_that_a_colliding_molecule_reacts_before_it_leaves": {"r²SCAN+rVV10": [-15.0, -12.7, -11.1], "rev-vdW-DF2": [-14.9, -12.6, -11.1, -9.9], "optB88-vdW": [-15.2, -12.9, -11.3, -10.1], "HSE06-D3(BJ)": [-14.8, -12.5, -11.0, -9.9]}, "log10_rate_per_site_per_second": {"r²SCAN+rVV10": [-9.7, -7.5, -6.0, -4.9], "rev-vdW-DF2": [-9.6, -7.4, -5.9, -4.8], "optB88-vdW": [-7.7, -6.1, -5.0], "HSE06-D3(BJ)": [-9.6, -7.3, -5.8, -4.7]}}]}, "run_times": ["r²SCAN+rVV10 relaxation, with the learned potential PET-MAD choosing the steps, 6 runs (109 to 111 atoms): 84 to 160 s each on 16 vCPUs (AMD EPYC).", "r²SCAN+rVV10 single point, with a search for lower electronic states, 13 runs (109 to 111 atoms): 65 to 127 s each on 16 vCPUs (AMD EPYC, Intel Xeon).", "r²SCAN+rVV10 relaxation of a molecule in the DFT code, with the learned potential PET-MAD choosing the steps, 2 runs (2 atoms): 11 to 15 s each on 8 vCPUs (AMD EPYC).", "r²SCAN+rVV10 single point of a molecule in the DFT code, with a search for lower electronic states, 2 runs (2 atoms): 14 to 15 s each on 8 vCPUs (AMD EPYC).", "search for the step's paths with the learned potential PET-MAD and D3(BJ) (111 atoms): 4,421 s on 16 vCPUs (AMD EPYC).", "first guesses at the step's saddles with the learned potential PET-MAD and D3(BJ) (111 atoms): 289 s on 16 vCPUs (Intel Xeon).", "searches for saddles and their ends with a learned potential, and not DFT, 3 runs (111 atoms): 29 to 542 s each on one shared H100.", "turning groups about their bonds, with no energies: 2 s on 4 vCPUs (AMD EPYC).", "checks of the proposed structures with the learned potential PET-MAD and D3(BJ) (111 atoms): 346 s on 8 vCPUs (AMD EPYC).", "r²SCAN+rVV10 search for saddles and their ends in the DFT code, with the learned potential PET-MAD choosing the steps, 2 runs (111 atoms): 1,280 to 2,761 s each on 16 vCPUs (AMD EPYC).", "anneals by molecular dynamics, and relaxations with a learned potential, and not DFT (109 atoms): 27 s on one shared H100.", "rev-vdW-DF2 single point, with a search for lower electronic states, 2 runs (109 atoms): 38 to 61 s each on 16 vCPUs (AMD EPYC).", "optB88-vdW single point, with a search for lower electronic states, 2 runs (109 atoms): 43 to 46 s each on 16 vCPUs (AMD EPYC).", "HSE06-D3(BJ) single point, with a search for lower electronic states (109 atoms): 224 s on 16 vCPUs (Intel Xeon).", "ωB97M-V single point, with a search for lower electronic states (109 atoms): 713 s on 16 vCPUs (AMD EPYC).", "rev-vdW-DF2 single point of a molecule in the DFT code, with a search for lower electronic states, 2 runs (2 atoms): 9 to 10 s each on 8 vCPUs (AMD EPYC).", "optB88-vdW single point of a molecule in the DFT code, with a search for lower electronic states, 2 runs (2 atoms): 10 s each on 8 vCPUs (AMD EPYC).", "HSE06-D3(BJ) single point of a molecule in the DFT code, with a search for lower electronic states, 2 runs (2 atoms): 10 to 16 s each on 8 vCPUs (AMD EPYC, Intel Xeon).", "HSE06-D3(BJ) single point, with a search for lower electronic states (109 atoms): 12 s on one H200.", "rev-vdW-DF2 single points on 7 structures in the DFT code, with a search for lower electronic states (111 atoms): 619 s on 16 vCPUs (Intel Xeon).", "optB88-vdW single points on 7 structures in the DFT code, with a search for lower electronic states (111 atoms): 431 s on 16 vCPUs (Intel Xeon).", "HSE06-D3(BJ) single points on 7 structures in the DFT code, with a search for lower electronic states (111 atoms): 75 s on one H200.", "r²SCAN+rVV10 force constants by finite differences in the DFT code, 7 runs (109 to 111 atoms): 217 to 990 s each on 16 vCPUs (AMD EPYC, Intel Xeon).", "r²SCAN+rVV10 force constants by finite differences in the DFT code, 2 runs (2 atoms): 29 to 48 s each on 8 vCPUs (AMD EPYC, Intel Xeon)."]}